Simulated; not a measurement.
{"formula": "CrB2O4", "space_group": "C2/c", "property": "altermagnetism and spin splitting", "method": {"name": "r²SCAN+U (U = 1 eV on Cr)", "program": "dft", "known_error": "Its classing of a given order agreed with a second analysis for all 137 antiferromagnets in our tests, so it is as sure as the calculated order and structure."}, "notes": ["The remaining notes are on the crystal's structure and ground state.", "In our tests on oxides, the gap in r²SCAN with a U missed measured ones by 0.5 eV on average, and was about as often too wide as too narrow.", "r²SCAN+U can choose the wrong magnetic order, or give one to a crystal that really has none."], "caution": "The crystal's structure or ground state is in some doubt; see the notes after the results.", "structure": {"cell": {"a": 9.402, "b": 5.83, "c": 4.415, "beta": 105.65}, "sites": [["Cr", "4e", 0, 0.1679, 0.25], ["B", "8f", 0.1914, 0.3931, 0.8858], ["O", "8f", 0.1447, 0.1614, 0.9822], ["O", "8f", 0.1461, 0.4194, 0.5503]], "relaxed_in": "r²SCAN+U (U = 1 eV on Cr)", "starting_structure": "a calculated one from the Open Quantum Materials Database"}, "values": {"is_altermagnet": false, "largest_spin_moment_within_a_sphere_μB": 3.14}, "ground_state": {"method": "r²SCAN+U", "program": "dft", "energy_above_hull_meV_per_atom": 70, "magnetic_order": "antiferromagnetic"}, "notes_on_the_results": {"notes": ["In the calculated order, spins are opposed in all of the Cr–Cr pairs at 2.95 Å. The real crystal's pattern can be another.", "It isn't an altermagnet, since an inversion takes one spin's atoms to the other's, which makes the two spins' bands the same at every k-point. None of the orders that were searched is one.", "The remaining notes are on the crystal's structure and ground state.", "The lowest calculated mixture of competing phases rests on the fitted energy of Cr, with which that metal's compounds are usually off by 0.1 eV for each of its atoms, and seldom by over 0.3. Alloys and other metal-rich compounds of Cr are left out in r²SCAN+U, and one of them might lower the mixture."]}}